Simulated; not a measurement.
{"subject": "A step of wet etching: the Ge–Ge bond of Ge(GeH₃)(OH)₂–GeH₃, attacked in water by water, with 4 further water molecules", "context": "The cluster is a free molecule that stands for one site of germanium, with no lattice to hold it. The etchant is met in rinses and every aqueous bath. Clusters and etchants are crossed systematically, so this needn't be a workable etch, and one step's rate isn't a film's etch rate.", "cluster_smiles": "[OH][Ge:1]([OH])([GeH3])[GeH3:2]", "etchant_smiles": "[OH2:3]", "numbered_atoms": "1 is the centre, 2 leaves it, and 3 or an atom like it attacks. Protons on N, O, S and halogens are free to move, so the names are of the starting forms.", "total_charge": 0, "method": {"search": "A learned potential (OrbMol-v2), with a correction for the solvent that we fitted to DFT, searched at random for the complexes, intermediates and saddles, with protons passing directly or by way of the other molecules. It kept only paths on which the named etchant breaks the named bond, though a water may bind the centre too, and which leave the cluster's other bonds whole. So an attack by another of the molecules, on another bond or on a capping group may be faster. Most of that search ran on a quicker network that we taught to copy the potential, which then refined the lowest. All structures are closed shells, so no path by way of radicals, or of the solid's own electrons and holes, was searched.", "structures_and_vibrations": "B3LYP-D4 in PySCF, in a C-PCM continuum of water with SMD's radii (but at least 2 Å for metals), then converged the lowest candidates, followed each saddle downhill to both its ends by relaxations in short steps, and gave the vibrations, by differences of its forces. Its basis is def2-SVP on H to F, and def2-TZVP on heavier atoms without the main groups' f functions, with diffuse functions on N, chalcogens and halogens. Every structure, vibration and energy here is from DFT or beyond. ", "energies": "Final energies are single points by PySCF, in the def2-TZVPD basis with density fitting, in SMD's continuum of water at 25 °C, with SMD18's radii for Br and I and at least 2 Å for each metal. Elements past Kr have def2's scalar-relativistic core potentials, and there is no other relativity, no spin–orbit coupling and no counterpoise correction. The second continuum is C-PCM, with 1.2 times the van der Waals radii (1.32 Å for H, and at least 2.4 Å for metals) and no surface tensions. The values in a vacuum are on the same structures. There most ions with two or more negative charges don't bind their last electrons, which only the basis holds in. CCSD(T) is a composite estimate of its basis limit in a vacuum, with ωB97M-V's solvation energy added: Hartree–Fock in quadruple zeta, MP2's correlation extrapolated from triple and quadruple zeta (both by PySCF), and Psi4's DLPNO-CCSD(T) less its local MP2 in triple zeta, with its normal cut-offs, but for a tight one on pairs and looser ones on triples. The bases are jun-cc-pV(n+d)Z for H, B to F and Al to Cl, cc-pwCVnZ for the d block, and aug-cc-pwCVnZ less its highest diffuse shell for the heavier p block, with core potentials from Cu on. The d block's outer cores and the heavier p block's d shells are correlated, and other cores are frozen. On 14 small reactions of ours, the local approximation was 0.014 eV (0.6% of their mean size) from canonical CCSD(T) on average, and at most 0.04 eV (3%), and bound every complex a little too weakly.", "charges_and_bond_orders": "Charges, Wiberg's bond orders (both in intrinsic atomic orbitals) and frontier levels are ωB97M-V's in SMD. Atoms are numbered by their lines in that point's own structure, and angles are in degrees.", "free_energies": "A free energy adds to each method's energy the zero-point and thermal terms of a rigid rotor and harmonic oscillator, with Grimme's free-rotor entropy for soft modes, at 1 mol/L. Each state is the lowest arrangement that was found for it, with no symmetry number or entropy of conformers, so values are for one bond. Changes of conformer and of hydrogen bonds, the moves of protons away from an intermediate's centre or within the reactants' and products' complexes, and a metal's uptake of water are all taken to be fast.", "barriers_and_rates": "The barrier is the largest rise in free energy along the path, from the separate reactants, their complex, or any intermediate that is reached before that rise's top. B3LYP-D4, with estimated thermal terms, judges which minima off the path are so reached. But where such a minimum seemed deep enough to raise the barrier, and its way in lay within about 30 kJ/mol of that top, ωB97M-V at 25 °C settles it for all methods. Every method's barrier is along the path that is lowest by ωB97M-V, which needn't be its own lowest. Rates are Eyring's, with no tunnelling or recrossing. The continuum is that of pure water at 25 °C at every temperature, which is a rough stand-in for a hot or concentrated bath, and its own entropy is counted in the energy. Bringing molecules together costs a gas's entropy here, so a barrier from the separate reactants probably grows too fast with temperature, by roughly 15 kJ/mol in 100 K, and these rates give no reliable activation energy."}, "known_errors": "These calculations missed their check against measurements, in every method. On 31 measured rates of molecules in water, ωB97M-V's barriers are 13 kJ/mol (17%) off on average, which is over a hundredfold in rate. It orders 49 of 53 clearly different pairs of molecules' rates rightly, but its differences are about as far off as the measured ones are large. Against 19 etch rates of Si, Ge and their compounds, each taken as one site's barrier, it's 27 kJ/mol (30%) off, and orders only 16 of 21 clear pairs rightly, so it doesn't predict selectivities. Its 22 activation energies are 30 kJ/mol (51%) too low on average. No molecule tested an oxidation, fluoride's attack on Si, or any bond of Si or Ge but Si–O, and nothing tested HfO₂, ZrO₂, a low-k film or any III–V compound but AlN. For bonds of Ge, ωB97M-V rightly makes SiGe slower than Si in TMAH, but with a barrier 40 kJ/mol (46%) too high. That of Ge in H₂O₂ is 57 (83%) too high, which wrongly makes it slower than Si there, though it really etches far faster. In our own tests, three new searches in place of the one, with an earlier and less thorough way of following them up, moved 102 barriers by 4 kJ/mol (6%) on average, 13 of them by over 10, and by at most 26. Converging and vibrating the structures again in a triple-zeta basis on every atom moved 21 smaller cases' barriers by 1.2 kJ/mol (1.4%) on average, and by at most 4. The forces leave out the grid's response. Adding it, on a finer grid, moved 34 structures' free energies by 0.3 kJ/mol on average (0.4% of a typical barrier), and by at most 3.", "separate_reactants": {"about": "The zero of every level is the cluster alone at 1 mol/L, and the etchant together with its waters at 11.1 mol/L, which is pure water's 55.3 shared among such clusters, each in the continuum.", "cluster": {"centre": "Ge2", "centre's_charge": 0.92, "centre's_neighbours": [{"atoms": "Ge2–Ge5", "group": "GeH₃, which leaves", "length_ang": 2.448, "bond_order": 0.93, "charge": 0.25}, {"atoms": "Ge2–O1", "group": "OH", "length_ang": 1.833, "bond_order": 0.74, "charge": -0.89, "hydrogen_bonds_accepted": 0, "angle_from_the_leaving_atom": 109}, {"atoms": "Ge2–O3", "group": "OH", "length_ang": 1.833, "bond_order": 0.74, "charge": -0.89, "hydrogen_bonds_accepted": 0, "angle_from_the_leaving_atom": 109}, {"atoms": "Ge2–Ge4", "group": "GeH₃", "length_ang": 2.439, "bond_order": 0.95, "charge": 0.28, "angle_from_the_leaving_atom": 123}], "highest_filled_eV": -9.224, "lowest_empty_eV": 0.907}, "etchant_with_its_waters": {"molecules": "5 H₂O", "highest_filled_eV": -11.423, "imaginary_modes_counted_as_real_per_cm": ["6i"]}}, "mechanism": "associative: the centre takes a new group, and the bond breaks afterwards", "lowest_path_found": [{"point": "the reactants' complex", "molecules": "Ge₃H₈O₂ + 5 H₂O", "free_energy_at_25_C_kJ_per_mol": {"ωB97M-V": 13.0, "PBE0-D3(BJ)": 9.7, "r²SCAN-D4": 7.2, "LC-ωPBE-D3(BJ)": 14.3, "ωB97M-V in C-PCM": 16.6}, "energy_without_thermal_terms_by_ωB97M-V_kJ_per_mol": -50.0, "centre": "Ge2", "centre's_charge": 0.89, "centre's_neighbours": [{"atoms": "Ge2–Ge5", "group": "GeH₃, which leaves", "length_ang": 2.442, "bond_order": 0.94, "charge": 0.27}, {"atoms": "Ge2–O1", "group": "OH", "length_ang": 1.834, "bond_order": 0.73, "charge": -0.85, "hydrogen_bonds_accepted": 1, "angle_from_the_leaving_atom": 110}, {"atoms": "Ge2–O3", "group": "OH", "length_ang": 1.835, "bond_order": 0.73, "charge": -0.85, "hydrogen_bonds_accepted": 1, "angle_from_the_leaving_atom": 104}, {"atoms": "Ge2–Ge4", "group": "GeH₃", "length_ang": 2.443, "bond_order": 0.94, "charge": 0.27, "angle_from_the_leaving_atom": 123}]}, {"point": "saddle 1", "what": "Between the two ends of its descents, Ge2–O7 forms, H22 moves from O7 to O8 and H23 moves from O8 to O9.", "unstable_mode_per_cm": "793i", "that_mode_mostly_changes": ["O8–H23", "O9–H23"], "free_energy_at_25_C_kJ_per_mol": {"ωB97M-V": 95.6, "PBE0-D3(BJ)": 84.5, "r²SCAN-D4": 70.4, "LC-ωPBE-D3(BJ)": 93.7, "ωB97M-V in C-PCM": 95.1}, "energy_without_thermal_terms_by_ωB97M-V_kJ_per_mol": 36.4, "note": "By ωB97M-V, with the thermal terms, it lies under a neighbouring minimum, and so is no barrier from that side.", "centre": "Ge2", "centre's_charge": 0.93, "centre's_neighbours": [{"atoms": "Ge2–Ge5", "group": "GeH₃, which leaves", "length_ang": 2.446, "bond_order": 0.92, "charge": 0.23}, {"atoms": "Ge2–O1", "group": "OH", "length_ang": 1.866, "bond_order": 0.66, "charge": -0.82, "hydrogen_bonds_accepted": 1, "angle_from_the_leaving_atom": 120}, {"atoms": "Ge2–O3", "group": "OH", "length_ang": 1.98, "bond_order": 0.52, "charge": -0.89, "hydrogen_bonds_accepted": 1, "angle_from_the_leaving_atom": 92}, {"atoms": "Ge2–Ge4", "group": "GeH₃", "length_ang": 2.446, "bond_order": 0.93, "charge": 0.24, "angle_from_the_leaving_atom": 125}, {"atoms": "Ge2–O7", "group": "OH", "length_ang": 2.09, "bond_order": 0.39, "charge": -0.87, "hydrogen_bonds_accepted": 1, "angle_from_the_leaving_atom": 90}], "other_changing_bonds": [{"atoms": "O7–H22", "length_ang": 1.386, "bond_order": 0.29}, {"atoms": "O8–H22", "length_ang": 1.088, "bond_order": 0.56}, {"atoms": "O8–H23", "length_ang": 1.24, "bond_order": 0.4}, {"atoms": "O9–H23", "length_ang": 1.181, "bond_order": 0.45}]}, {"point": "intermediate 1", "what": "an adduct", "molecules": "Ge₃H₉O₃⁻ + H₃O⁺ + 3 H₂O", "free_energy_at_25_C_kJ_per_mol": {"ωB97M-V": 99.6, "PBE0-D3(BJ)": 90.8, "r²SCAN-D4": 78.3, "LC-ωPBE-D3(BJ)": 100.0, "ωB97M-V in C-PCM": 100.3}, "energy_without_thermal_terms_by_ωB97M-V_kJ_per_mol": 31.1, "centre": "Ge2", "centre's_charge": 0.93, "centre's_neighbours": [{"atoms": "Ge2–Ge5", "group": "GeH₃, which leaves", "length_ang": 2.447, "bond_order": 0.92, "charge": 0.23}, {"atoms": "Ge2–O1", "group": "OH", "length_ang": 1.879, "bond_order": 0.63, "charge": -0.8, "hydrogen_bonds_accepted": 1, "angle_from_the_leaving_atom": 119}, {"atoms": "Ge2–O3", "group": "OH", "length_ang": 2.003, "bond_order": 0.5, "charge": -0.9, "hydrogen_bonds_accepted": 1, "angle_from_the_leaving_atom": 91}, {"atoms": "Ge2–Ge4", "group": "GeH₃", "length_ang": 2.448, "bond_order": 0.93, "charge": 0.24, "angle_from_the_leaving_atom": 126}, {"atoms": "Ge2–O7", "group": "OH", "length_ang": 2.027, "bond_order": 0.45, "charge": -0.9, "hydrogen_bonds_accepted": 1, "angle_from_the_leaving_atom": 91}]}, {"point": "saddle 2", "what": "Between the two ends of its descents, Ge2–Ge5 breaks.", "unstable_mode_per_cm": "87i", "that_mode_mostly_changes": ["Ge2–Ge5"], "free_energy_at_25_C_kJ_per_mol": {"ωB97M-V": 132.6, "PBE0-D3(BJ)": 125.8, "r²SCAN-D4": 117.6, "LC-ωPBE-D3(BJ)": 146.1, "ωB97M-V in C-PCM": 130.3}, "energy_without_thermal_terms_by_ωB97M-V_kJ_per_mol": 78.1, "note": "By ωB97M-V, with the thermal terms, it lies under a neighbouring minimum, and so is no barrier from that side.", "centre": "Ge2", "centre's_charge": 1.29, "centre's_neighbours": [{"atoms": "Ge2–Ge5", "group": "GeH₃, which leaves", "length_ang": 3.367, "bond_order": 0.18, "charge": -0.38}, {"atoms": "Ge2–O1", "group": "OH", "length_ang": 1.833, "bond_order": 0.69, "charge": -0.84, "hydrogen_bonds_accepted": 1, "angle_from_the_leaving_atom": 171}, {"atoms": "Ge2–O3", "group": "OH", "length_ang": 1.823, "bond_order": 0.7, "charge": -0.83, "hydrogen_bonds_accepted": 1, "angle_from_the_leaving_atom": 79}, {"atoms": "Ge2–Ge4", "group": "GeH₃", "length_ang": 2.435, "bond_order": 0.91, "charge": 0.29, "angle_from_the_leaving_atom": 80}, {"atoms": "Ge2–O7", "group": "OH", "length_ang": 1.82, "bond_order": 0.71, "charge": -0.83, "hydrogen_bonds_accepted": 1, "angle_from_the_leaving_atom": 78}], "other_imaginary_modes_counted_as_real_per_cm": ["48i", "6i"]}, {"point": "intermediate 2", "what": "an intermediate with the bond broken and a new group on the centre", "molecules": "Ge₂H₆O₃ + GeH₃⁻ + H₃O⁺ + 3 H₂O", "free_energy_at_25_C_kJ_per_mol": {"ωB97M-V": 134.1, "PBE0-D3(BJ)": 127.1, "r²SCAN-D4": 117.3, "LC-ωPBE-D3(BJ)": 152.1, "ωB97M-V in C-PCM": 144.4}, "energy_without_thermal_terms_by_ωB97M-V_kJ_per_mol": 68.7, "centre": "Ge2", "centre's_charge": 1.34, "centre's_neighbours": [{"atoms": "Ge2–Ge5", "group": "GeH₃, which leaves", "length_ang": 4.027, "bond_order": 0, "charge": -0.39}, {"atoms": "Ge2–O1", "group": "OH", "length_ang": 1.819, "bond_order": 0.71, "charge": -0.82, "hydrogen_bonds_accepted": 1, "angle_from_the_leaving_atom": 55}, {"atoms": "Ge2–O3", "group": "OH", "length_ang": 1.818, "bond_order": 0.71, "charge": -0.83, "hydrogen_bonds_accepted": 1, "angle_from_the_leaving_atom": 66}, {"atoms": "Ge2–Ge4", "group": "GeH₃", "length_ang": 2.439, "bond_order": 0.91, "charge": 0.3, "angle_from_the_leaving_atom": 99}, {"atoms": "Ge2–O7", "group": "OH", "length_ang": 1.803, "bond_order": 0.76, "charge": -0.83, "hydrogen_bonds_accepted": 1, "angle_from_the_leaving_atom": 142}]}, {"point": "saddle 3", "what": "Between the two ends of its descents, H27 moves from O10 to Ge5.", "unstable_mode_per_cm": "783i", "that_mode_mostly_changes": ["O10–H27", "Ge5–H27"], "free_energy_at_25_C_kJ_per_mol": {"ωB97M-V": 131.0, "PBE0-D3(BJ)": 124.1, "r²SCAN-D4": 110.5, "LC-ωPBE-D3(BJ)": 142.9, "ωB97M-V in C-PCM": 135.3}, "energy_without_thermal_terms_by_ωB97M-V_kJ_per_mol": 76.3, "note": "By ωB97M-V, with the thermal terms, it lies under a neighbouring minimum, and so is no barrier from that side.", "centre": "Ge2", "centre's_charge": 1.35, "centre's_neighbours": [{"atoms": "Ge2–Ge5", "group": "GeH₃, which leaves", "length_ang": 4.475, "bond_order": 0, "charge": -0.19}, {"atoms": "Ge2–O1", "group": "OH", "length_ang": 1.809, "bond_order": 0.74, "charge": -0.84, "hydrogen_bonds_accepted": 1, "angle_from_the_leaving_atom": 132}, {"atoms": "Ge2–O3", "group": "OH", "length_ang": 1.816, "bond_order": 0.72, "charge": -0.84, "hydrogen_bonds_accepted": 1, "angle_from_the_leaving_atom": 58}, {"atoms": "Ge2–Ge4", "group": "GeH₃", "length_ang": 2.441, "bond_order": 0.91, "charge": 0.3, "angle_from_the_leaving_atom": 111}, {"atoms": "Ge2–O8", "group": "OH", "length_ang": 1.802, "bond_order": 0.75, "charge": -0.82, "hydrogen_bonds_accepted": 1, "angle_from_the_leaving_atom": 51}], "other_changing_bonds": [{"atoms": "Ge5–H27", "length_ang": 1.938, "bond_order": 0.45}, {"atoms": "O10–H27", "length_ang": 1.171, "bond_order": 0.46}], "other_imaginary_modes_counted_as_real_per_cm": ["33i"]}, {"point": "the products' complex", "molecules": "Ge₂H₆O₃ + GeH₄ + 4 H₂O", "free_energy_at_25_C_kJ_per_mol": {"ωB97M-V": 8.8, "PBE0-D3(BJ)": 18.8, "r²SCAN-D4": 7.0, "LC-ωPBE-D3(BJ)": 13.3, "ωB97M-V in C-PCM": 16.7}, "energy_without_thermal_terms_by_ωB97M-V_kJ_per_mol": -44.8, "centre": "Ge2", "centre's_charge": 1.34, "centre's_neighbours": [{"atoms": "Ge2–Ge5", "group": "GeH₄, which leaves", "length_ang": 4.294, "bond_order": 0, "charge": 0.39}, {"atoms": "Ge2–O1", "group": "OH", "length_ang": 1.818, "bond_order": 0.72, "charge": -0.84, "hydrogen_bonds_accepted": 1}, {"atoms": "Ge2–O3", "group": "OH", "length_ang": 1.787, "bond_order": 0.8, "charge": -0.9, "hydrogen_bonds_accepted": 0}, {"atoms": "Ge2–Ge4", "group": "GeH₃", "length_ang": 2.435, "bond_order": 0.92, "charge": 0.29}, {"atoms": "Ge2–O7", "group": "OH", "length_ang": 1.814, "bond_order": 0.72, "charge": -0.84, "hydrogen_bonds_accepted": 1}]}], "barrier": {"at_25_C_kJ_per_mol": {"ωB97M-V": 134.1, "PBE0-D3(BJ)": 127.1, "r²SCAN-D4": 117.6, "LC-ωPBE-D3(BJ)": 152.1, "ωB97M-V in C-PCM": 144.4}, "range_over_the_methods_kJ_per_mol": 34.5, "that_range_as_percent_of_ωB97M-V's_barrier": 26, "by_ωB97M-V_it_runs": "from the separate reactants to intermediate 2", "its_parts_by_ωB97M-V_kJ_per_mol": {"energy_in_a_vacuum": 68.9, "the_continuum": -0.1, "zero_point_energy": 8.9, "thermal_enthalpy": -5.7, "minus_T_times_entropy": 62.1}, "the_same_rise_by_the_structures'_B3LYP-D4_kJ_per_mol": 137.4}, "rates": [{"celsius": 25, "barrier_by_ωB97M-V_kJ_per_mol": 134.1, "log10_of_the_rate_per_second_in_pure_water": {"ωB97M-V": -10.7, "PBE0-D3(BJ)": -9.5, "r²SCAN-D4": -7.8, "LC-ωPBE-D3(BJ)": -13.8, "ωB97M-V in C-PCM": -12.5}}, {"celsius": 80, "barrier_by_ωB97M-V_kJ_per_mol": 145.7, "log10_of_the_rate_per_second_in_pure_water": {"ωB97M-V": -8.7, "PBE0-D3(BJ)": -7.7, "r²SCAN-D4": -6.2, "LC-ωPBE-D3(BJ)": -11.3, "ωB97M-V in C-PCM": -10.2}}, {"celsius": 160, "barrier_by_ωB97M-V_kJ_per_mol": 162.8, "log10_of_the_rate_per_second_in_pure_water": {"ωB97M-V": -6.7, "PBE0-D3(BJ)": -5.8, "r²SCAN-D4": -4.6, "LC-ωPBE-D3(BJ)": -8.8, "ωB97M-V in C-PCM": -7.9}}], "net_reaction": {"about": "That bond's reaction with the neutral reagent, between separate molecules in the continuum with no explicit water, each at 1 mol/L but for water, which is pure. Against eight measured equilibria, ωB97M-V's net reactions are 28 kJ/mol (109%) too favourable for the four in which HF replaces a borate's OH, and 6 (47%) off on average for the rest.", "smiles": "O + [OH][Ge]([OH])([GeH3])[GeH3] >> [GeH4] + [OH][Ge]([OH])([OH])[GeH3]", "free_energy_at_25_C_kJ_per_mol": {"ωB97M-V": -26.6, "PBE0-D3(BJ)": -15.2, "r²SCAN-D4": -27.3, "LC-ωPBE-D3(BJ)": -22.6, "CCSD(T)": -22.3, "ωB97M-V in C-PCM": -28.3}, "energy_without_thermal_terms_by_ωB97M-V_kJ_per_mol": -6.7}, "other_saddles_or_held_points": {"about": "These are the structures' own B3LYP-D4 energies, with no thermal terms, above the reactants' complex. None is on the paths above.", "list": [{"between": ["an adduct", "an adduct"], "is_a_saddle": true, "energy_kJ_per_mol": 89.9, "changing_bonds_ang": ["O–H 1.19", "O–H 1.23"]}, {"between": ["an adduct", "a side reaction's product"], "is_a_saddle": true, "energy_kJ_per_mol": 90.7, "changing_bonds_ang": ["Ge–O 2.73", "O–H 1.39", "O–H 1.13", "O–H 1.32", "O–H 1.09"]}, {"between": ["the reactants' complex", "an adduct"], "is_a_saddle": true, "energy_kJ_per_mol": 91.7, "changing_bonds_ang": ["Ge–O 2.66", "O–H 1.12", "O–H 1.32", "O–H 1.13", "O–H 1.33"]}, {"between": ["the reactants' complex", "intermediate 2"], "is_a_saddle": true, "energy_kJ_per_mol": 137.9, "changing_bonds_ang": ["Ge–Ge 3.36", "O–H 1.03", "O–H 1.53"]}, {"between": ["intermediate 2", "an intermediate with the bond broken and a new group on the centre"], "is_a_saddle": true, "energy_kJ_per_mol": 143.1, "changing_bonds_ang": ["O–H 1.20", "O–H 1.22"]}, {"between": ["the products' complex", "an intermediate with the bond broken and a new group on the centre"], "is_a_saddle": true, "energy_kJ_per_mol": 144.1, "changing_bonds_ang": ["Ge–H 2.18", "O–H 1.25", "O–H 1.17", "O–H 1.04"]}, {"between": ["the reactants' complex", "an intermediate with the bond broken and a new group on the centre"], "is_a_saddle": true, "energy_kJ_per_mol": 150.9, "changing_bonds_ang": ["Ge–Ge 3.63"]}]}, "starts_in_the_search": 8775, "series": ["Ge–GeH₃, with OH or GeH₃ on the centre, in which what changes is the number of GeH₃ groups on the centre", "Ge(GeH₃)–GeH₃, with H or OH on the centre, in which what changes is the number of OH groups on the centre", "Ge(GeH₃)–GeH₃, with OH or F on the centre, in which what changes is the number of F groups on the centre", "M(OH)₂ with two M′H₃ groups, one of which leaves, in which what changes is the elements M and M′", "Ge(GeH₃)(OH)₂–GeH₃ with each etchant"], "structures_ang": {"the separate cluster": ["O -1.349 -1.132 1.211", "Ge -0.415 0.057 0.174", "O -1.645 1.314 -0.341", "Ge 1.050 1.229 1.732", "Ge 0.430 -1.097 -1.813", "H -1.805 -1.797 0.670", "H -2.152 1.022 -1.116", "H 0.211 1.858 2.860", "H 2.054 0.228 2.332", "H 1.812 2.332 0.977", "H 1.154 -0.086 -2.721", "H 1.410 -2.206 -1.389", "H -0.755 -1.722 -2.577"], "the reactants' complex": ["O -1.057 -0.795 -0.672", "Ge 0.120 0.458 -1.312", "O 1.092 0.987 0.151", "Ge 1.572 -0.789 -2.830", "Ge -1.105 2.461 -1.982", "O -0.326 -1.202 3.413", "O -2.820 0.592 0.934", "O 0.236 -2.495 0.967", "O 2.640 -1.189 0.845", "O -0.547 1.362 2.250", "H -1.761 -0.358 -0.129", "H 1.720 0.271 0.422", "H 1.915 -2.154 -2.207", "H 2.865 0.014 -3.062", "H 0.853 -1.001 -4.175", "H -0.158 3.413 -2.736", "H -1.656 3.167 -0.730", "H -2.269 2.058 -2.905", "H -0.142 -1.726 2.604", "H -0.401 -0.281 3.085", "H -3.169 1.330 0.412", "H -2.080 0.983 1.461", "H 0.062 -3.421 0.744", "H -0.292 -1.946 0.325", "H 3.133 -1.469 0.058", "H 1.850 -1.782 0.872", "H -0.383 2.206 2.695", "H 0.110 1.304 1.503"], "saddle 1": ["O -1.340 -0.625 0.785", "Ge -0.464 1.001 0.515", "O 0.560 0.700 2.183", "Ge -1.715 2.957 1.287", "Ge 1.588 1.067 -0.814", "O 1.879 -1.599 2.055", "O -1.595 0.999 -1.242", "O -1.138 -0.873 -2.789", "O -0.711 -2.417 -0.984", "O 1.863 -2.680 -0.427", "H -1.067 -0.962 1.653", "H 0.003 0.769 2.973", "H -3.198 2.579 1.490", "H -1.168 3.514 2.619", "H -1.654 4.079 0.228", "H 2.864 0.946 0.045", "H 1.638 2.420 -1.560", "H 1.609 -0.047 -1.879", "H 1.393 -0.722 2.131", "H 2.773 -1.424 2.384", "H -1.465 1.843 -1.700", "H -1.357 -0.014 -2.158", "H -0.894 -1.733 -1.929", "H -1.959 -1.110 -3.247", "H -0.985 -1.783 -0.239", "H 0.277 -2.550 -0.844", "H 2.353 -2.080 -1.010", "H 1.908 -2.255 0.473"], "intermediate 1": ["O -1.329 -0.640 0.761", "Ge -0.489 1.016 0.477", "O 0.542 0.686 2.161", "Ge -1.721 2.951 1.334", "Ge 1.587 1.091 -0.816", "O 1.894 -1.576 2.044", "O -1.599 1.005 -1.219", "O -1.104 -0.883 -2.925", "O -0.701 -2.405 -0.926", "O 1.800 -2.675 -0.401", "H -1.035 -0.971 1.626", "H -0.015 0.749 2.953", "H -3.187 2.552 1.615", "H -1.116 3.515 2.638", "H -1.737 4.078 0.279", "H 2.857 1.001 0.056", "H 1.634 2.428 -1.592", "H 1.634 -0.043 -1.860", "H 1.390 -0.705 2.114", "H 2.794 -1.376 2.339", "H -1.510 1.867 -1.652", "H -1.323 -0.096 -2.312", "H -0.836 -1.891 -1.812", "H -1.925 -1.088 -3.398", "H -0.991 -1.709 -0.201", "H 0.306 -2.539 -0.775", "H 2.299 -2.103 -1.005", "H 1.880 -2.240 0.495"], "saddle 2": ["O 1.587 -1.239 -0.160", "Ge 1.102 0.525 -0.035", "O 0.073 0.392 1.464", "Ge 3.111 1.898 0.059", "Ge -0.289 3.591 0.030", "O -1.958 -2.796 0.029", "O 0.036 0.491 -1.509", "O -1.321 -1.762 2.275", "O -2.383 -0.744 -1.429", "O 0.347 -3.513 -0.799", "H -2.619 -0.965 -2.344", "H -0.338 1.249 1.671", "H 2.976 2.824 1.275", "H 4.344 0.982 0.200", "H 3.171 2.701 -1.247", "H -0.869 3.778 1.508", "H 0.588 4.922 0.038", "H -1.552 4.233 -0.706", "H -1.057 -3.154 -0.327", "H -0.821 -0.943 2.012", "H -0.261 1.413 -1.634", "H -1.493 -0.306 -1.481", "H 0.841 -2.666 -0.618", "H -1.752 -2.401 0.960", "H -2.077 -1.452 2.797", "H -2.182 -1.992 -0.576", "H 2.415 -1.425 0.308", "H 0.383 -3.638 -1.760"], "intermediate 2": ["O 0.720 -1.209 -0.982", "Ge 1.707 -0.020 -0.022", "O 0.560 1.292 0.496", "Ge 3.722 0.781 -1.138", "Ge -1.016 0.954 -2.825", "O -1.266 -2.289 0.265", "O 1.913 -0.985 1.486", "O -0.483 -1.712 2.623", "O -1.598 0.761 2.061", "O -3.033 -0.443 0.064", "H 0.281 -0.738 -1.746", "H 0.207 1.775 -0.278", "H 4.544 -0.449 -1.542", "H 4.479 1.669 -0.143", "H 3.249 1.577 -2.362", "H -0.610 2.217 -1.909", "H -2.529 0.928 -2.274", "H -1.374 1.844 -4.102", "H -0.472 -1.919 -0.264", "H -0.984 -2.156 1.255", "H -1.836 1.526 2.607", "H 2.662 -0.690 2.029", "H 0.441 -1.479 2.363", "H -0.934 -0.837 2.663", "H -2.649 0.120 0.781", "H -0.799 1.030 1.537", "H -2.880 0.057 -0.763", "H -2.022 -1.602 0.120"], "saddle 3": ["O 0.390 -1.552 -2.053", "Ge 1.343 -0.847 -0.688", "O 0.550 -1.397 0.851", "Ge 3.759 -1.191 -0.754", "Ge 0.219 2.037 2.545", "O -2.369 -1.198 -1.863", "O -1.834 1.537 -1.351", "O 0.747 0.846 -0.851", "O -2.197 -1.406 0.901", "O -2.446 1.167 1.208", "H 0.714 -2.427 -2.323", "H 1.021 -2.136 1.269", "H 4.351 -0.423 0.434", "H 4.010 -2.700 -0.634", "H 4.259 -0.638 -2.094", "H 1.396 2.195 1.484", "H 0.441 3.405 3.304", "H 0.972 1.077 3.548", "H -2.372 -0.219 -1.836", "H -2.367 -1.436 -0.072", "H -1.901 2.370 -1.840", "H -0.866 1.339 -1.261", "H 0.982 1.387 -0.070", "H -2.301 1.442 0.254", "H -1.214 -1.480 0.957", "H -2.392 0.147 1.169", "H -1.474 1.512 1.762", "H -1.418 -1.410 -1.997"], "the products' complex": ["O 2.023 -1.525 -0.678", "Ge 1.626 0.094 0.049", "O 0.630 -0.172 1.509", "Ge 3.528 1.532 0.542", "Ge -1.349 2.945 1.256", "O -3.202 -0.400 -0.319", "O 0.560 0.646 -1.311", "O -1.428 -1.924 1.213", "O -1.409 -1.025 -2.304", "O -0.164 -3.152 -0.948", "H -0.701 -0.404 -2.015", "H -1.832 1.959 2.332", "H 2.981 2.875 1.043", "H 4.375 0.841 1.620", "H 4.324 1.706 -0.759", "H -2.033 4.309 1.461", "H 0.176 3.113 1.348", "H -1.717 2.403 -0.138", "H -2.618 -0.580 -1.100", "H -1.055 -2.492 0.503", "H 0.144 1.503 -1.122", "H -1.087 -1.890 -1.971", "H 0.696 -2.671 -0.869", "H -2.120 -1.391 0.756", "H -0.128 -0.806 1.381", "H -3.041 0.531 -0.102", "H 2.767 -1.953 -0.225", "H 0.055 -4.073 -1.155"]}, "run_times": ["search by a learned potential (OrbMol-v2) plus a model of solvation (28 atoms): 831 s on 32 vCPUs (Intel Xeon).", "convergence of saddles, with the descents to their ends, by B3LYP-D4 in C-PCM water, in PySCF, 14 runs (28 atoms): 131 to 1,404 s each on 16 vCPUs (AMD EPYC, Intel Xeon).", "relaxation of the lowest candidates by B3LYP-D4 in C-PCM water, in PySCF, 4 runs (28 atoms): 537 to 705 s each on 16 vCPUs (AMD EPYC, Intel Xeon).", "vibrations by B3LYP-D4 in C-PCM water, in PySCF, 7 runs (28 atoms): 692 to 1,196 s each on 32 vCPUs (AMD EPYC, Intel Xeon).", "def2-TZVPD single points in PySCF, in four functionals in SMD water, and in ωB97M-V also in C-PCM and a vacuum, 10 runs (28 atoms): 630 to 1,122 s each on 8 vCPUs (AMD EPYC, Intel Xeon).", "search by a learned potential (OrbMol-v2) plus a model of solvation, 3 runs (11 to 15 atoms): 85 to 538 s each on 16 vCPUs (AMD EPYC, Intel Xeon).", "relaxation of the lowest candidates by B3LYP-D4 in C-PCM water, in PySCF, 5 runs (3 to 15 atoms): 17 to 264 s each on 4 vCPUs (AMD EPYC).", "vibrations by B3LYP-D4 in C-PCM water, in PySCF (13 atoms): 180 s on 16 vCPUs (Intel Xeon).", "vibrations by B3LYP-D4 in C-PCM water, in PySCF, 4 runs (3 to 15 atoms): 7 to 242 s each on 4 vCPUs (AMD EPYC).", "search by a learned potential (OrbMol-v2) plus a model of solvation, 2 runs (3 to 5 atoms): 10 to 15 s each on 4 vCPUs (AMD EPYC).", "def2-TZVPD single points in PySCF, in four functionals in SMD water, and in ωB97M-V also in C-PCM and a vacuum, 5 runs (3 to 15 atoms): 18 to 161 s each on 4 vCPUs (AMD EPYC)."]}